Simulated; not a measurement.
{"formula": "NdTbO2(CN2)", "space_group": "P3m1", "property": "relaxed structure and formation energy", "method": {"name": "r²SCAN", "program": "our DFT code", "known_error": "On compounds of trivalent lanthanides with 4f in the core in our tests, it missed measured volumes by 1.5% and five formation enthalpies by 0.1 eV per atom on average. Its competing phases and elements may have used any of our builds. Put on one zero, their energies agreed within 0.13 meV per atom in nine of ten, but about one magnetic run in fifty ended in another state."}, "notes": ["A learned potential took the relaxation's first steps, and DFT finished it. No distortion of lower symmetry was looked for, except any that an order of spins or orbitals brings, so the crystal may be unstable against one.", "The hull is built from a list of measured and predicted phases of these elements, in the same method. Most of those were relaxed by a learned potential and then loosely by DFT, which in a few left the potential's cell as it was.", "A label such as O1 counts that element's sites, in the structure's order.", "Our list of phases has no other structure of this formula, so none was compared.", "Nd and Tb are calculated as trivalent, with their 4f electrons held in the core, so those moments and levels are left out. Their PAW files are pslibrary's, regenerated with an added f projector that was set by agreement with VASP.", "Holding 4f in the core leaves false steps in formation energy from one lanthanide to the next. In our tests against measurement, and relative to La₂O₃, the sesquioxides in plain r²SCAN are bound too weakly by 0.4 eV for each Pr, 0.25 for Nd and 0.1 for Sm, and too strongly by up to 0.1 for Tb to Er and 0.2 for Tm. Gd's and Lu's, with 4f in the valence, are 0.15 and 0.2 too weak on that scale. The steps are smaller in alloys. The energy above the hull mostly cancels these steps. A frozen 4f shell overstates the lanthanides' contraction. In our r²SCAN tests against measured cells, insulators' volumes were typically 2% too large with Pr or Nd and 1 to 2% too small with Dy to Tm, against 0.5% too large with Y, La or Lu. Tb's filled 4f level can really lie above the anions' bands, and narrow the gap greatly. Tb₂O₃'s measured optical gap is 3.8 eV (quoted by Gillen et al., arXiv:1208.0503), while in our test HSE06 gave 5.1 with Tb's 4f shell frozen.", "The gap in r²SCAN is usually too narrow, unless a real 4f level lies inside it."], "structure": {"cell": {"a": 3.82, "c": 8.265}, "sites": [["Nd", "1a", 0, 0, 0], ["Tb", "1b", "1/3", "2/3", 0.3583], ["C", "1c", "2/3", "1/3", 0.6749], ["O", "1a", 0, 0, 0.2894], ["O", "1b", "1/3", "2/3", 0.0838], ["N", "1c", "2/3", "1/3", 0.5266], ["N", "1c", "2/3", "1/3", 0.8237]], "relaxed_in": "r²SCAN", "before_relaxation": {"source": "a calculated one from the Open Quantum Materials Database", "space_group": "P3m1", "cell": {"a": 3.807, "c": 8.235}, "sites": [["Nd", "1a", 0, 0, 0], ["Tb", "1b", "1/3", "2/3", 0.3586], ["C", "1c", "2/3", "1/3", 0.677], ["O", "1a", 0, 0, 0.2898], ["O", "1b", "1/3", "2/3", 0.0836], ["N", "1c", "2/3", "1/3", 0.5272], ["N", "1c", "2/3", "1/3", 0.8273]]}}, "values": {"formation_energy_eV_per_atom": -2.331, "energy_above_hull_meV_per_atom": 11, "band_gap_eV": 4.22, "gap_is_direct": true, "least_direct_gap_eV": 4.22, "density_g_per_cm3": 5.96, "volume_Å3_per_atom": 14.92, "magnetic_order_without_4f_moments": "none", "dimensions_of_bonding": 3, "is_polar": true, "nearest_neighbours_Å": {"C–N": 1.23, "Tb–O": 2.27, "Nd–O": 2.31}, "neighbours": {"Nd": "4 O (3 at 2.31 and 1 at 2.39 Å) and 3 N at 2.64 Å", "Tb": "4 O (1 at 2.27 and 3 at 2.28 Å) and 3 N at 2.61 Å", "C": "2 N at 1.23 Å (180° apart)", "O1": "3 Tb at 2.28 Å and 1 Nd at 2.39 Å", "O2": "1 Tb at 2.27 Å and 3 Nd at 2.31 Å", "N1": "1 C at 1.23 Å and 3 Tb at 2.61 Å", "N2": "1 C at 1.23 Å and 3 Nd at 2.64 Å"}, "shortest_distances_of_other_pairs_Å": {"Nd–Tb": 3.69, "Nd–Nd": 3.82, "Tb–Tb": 3.82}, "lowest_mixture_of_other_formulas": [{"formula": "Nd2O2(CN2)", "space_group": "P-3m1", "share_of_atoms": 0.5, "formation_energy_eV_per_atom": -2.272, "structure_is_from": "the Materials Project"}, {"formula": "Tb2O2(CN2)", "space_group": "P-3m1", "share_of_atoms": 0.5, "formation_energy_eV_per_atom": -2.412, "structure_is_by_analogy": true}], "energy_above_that_mixture_meV_per_atom": 11}, "notes_on_the_results": {"notes": ["Through its 4 O and 3 N, Nd shares edges with 6 Nd and 3 Tb. Through its 4 O and 3 N, Tb shares edges with 3 Nd and 6 Tb. That count leaves out C.", "The formation energy is relative to double hcp Nd, hcp Tb (taken without spin, though weak 5d moments would lower that metal by about 20 meV per atom in r²SCAN with 4f frozen), graphite, O₂ molecules and N₂ molecules.", "No moments survive from a start with parallel spins.", "The band gap is direct, at Γ."]}, "run_times": {"relaxation_and_ground_state": ["The learned potential PET-OMat, first guess at the structure, which DFT may not use (7 atoms): 13 s on 4 vCPUs (AMD EPYC).", "Our DFT code, r²SCAN single point, 2 runs (7 atoms): 4 s (108 k-points, spin-polarised) and 9 s (450 k-points) on 4 vCPUs (AMD EPYC).", "Our DFT code, r²SCAN relaxation (7 atoms, 108 k-points, 7 steps): 9 s on 4 vCPUs (AMD EPYC).", "Our DFT code, r²SCAN single point with band energies, 2 runs (7 atoms, 108 k-points): 3 s (bands at 4 k-points) and 6 s (bands at 100 k-points) on 4 vCPUs (AMD EPYC).", "Together these used 2.9 vCPU-minutes."]}}